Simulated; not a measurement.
{"molecule": "Sb(OH)3", "what": "The cross section and rate for the ionisation of trihydroxoantimony by electrons, with its polarisability, in the gas", "formula": "H3O3Sb", "ligands": {"OH": "hydroxo"}, "about": "Each species is calculated as one molecule in vacuum, in its lowest form found. Molecules are chosen to fill series, and some have never been made.", "series": ["The ions of M(OH)3, in the gas", "The ions of SbX3, in the gas", "The ions of Sb(OH)ₙ, in the gas"], "method": {"structure": "The lowest form found of the neutral, a singlet, from starts that the learned potential OrbMol-v2 proposed. It was relaxed in ωB97X-D3(BJ), in PySCF.", "cross_section": "The binary-encounter-Bethe (BEB) model of Kim and Rudd (Phys. Rev. A 50, 3954), a formula with no fitted constant, on the binding and kinetic energies of Hartree–Fock orbitals from PySCF 2.15.1. Those are in def2-TZVP. The level with the largest share (89%) of the orbital that ωB97X-D3(BJ)'s ion lacks is moved to ωB97M-V's vertical ionisation energy, as is any that lies above that, and the others keep Hartree–Fock's energies, which are often too deep. The rates depend strongly on those levels, so they're rougher than the peak. It's the total over all the ions that a collision gives, but leaves out excitation followed by autoionisation. Orbitals of like energies are listed together. Atoms beyond Ne have that basis uncontracted, and SBKJC core potentials, after Huo and Kim (Chem. Phys. Lett. 319, 576). Ionisation from those cores is left out.", "on_G₀W₀'s_levels": "The same sum, on ωB97X-D3(BJ)'s orbitals in that basis, with their binding energies from PySCF's G₀W₀ (density-fitted, by analytic continuation), and with no level moved. Each estimates a band of the photoelectron spectrum, without spin–orbit coupling, though beyond about 20 eV a real band often breaks up into satellites. Levels that DFT puts deeper than 40 eV only keep DFT's energies, and are marked so. A level's make-up is Löwdin's, in the free atoms' orbitals.", "dipole_and_polarisability": "ωB97M-V without its VV10 term, in PySCF, with all electrons in x2c-TZVPPall and diffuse functions. The polarisability is the electronic part alone, from the dipole in small static fields."}, "checks_against_measurements": ["On 13 measured peak cross sections of main-group molecules (etchants, CO2 and halides of Si, Ga, Ge and Sn), BEB on Hartree–Fock's levels is off by a mean of 1.54 Å² (20.6%), and it misses the limits that were set beforehand (20% in values, 50% in their differences, and 85% of those with the right sign). Its mean signed error is -9.8%, and its largest is 3.71 Å². Its differences between related molecules are 38% off, and 10 of the 11 that are clearly not zero have the right sign. On those 13, BEB on G₀W₀'s levels is off by 22.7%, and misses the limits too. On 7 more (alcohols, oxides of nitrogen and C2H2), which are too few to judge, the two are off by 12.5% and 20.6%, or 16.1% and 19.5% with a rough value for SiMe4.", "The rates, and the cross sections away from the peak, aren't checked.", "On 240 measured photoelectron bands up to 20 eV, of 50 small closed-shell molecules with no metal (matched in order), G₀W₀ is off by a mean of 0.24 eV (1.6%) and at most 1.0 eV, which passes the limit of 3% that was set beforehand. On 58 measured first bands of closed shells, many with heavy atoms, G₀W₀ is off by a mean of 0.15 eV (1.3%) and at most 0.5 eV, which passes the limit of 3% that was set beforehand. Radicals' aren't checked.", "On 16 measured polarisabilities (of hydrides, halides, three metallocenes and OsO4), ωB97M-V is off by a mean of 0.31 Å³ (3.6%), which passes the limit of 6% that was set beforehand, as do its trends. It had no case like this one, so this counts as unchecked."], "vertical_ionisation_energy_eV": {"ωB97M-V": 10.47, "PBE0-D3(BJ)": 10.28, "r²SCAN-D4": 10.09, "B2GP-PLYP-D3(BJ)": 10.49, "CCSD(T)": 10.5}, "Hartree–Fock_orbitals_[binding_eV,kinetic_eV,electrons]": [[10.9, 30.7, 2, "moved to the ionisation energy"], [13.3, 61.3, 4], [14.0, 57.6, 2], [14.5, 55.5, 2], [15.1, 50.1, 2], [16.0, 55.0, 2], [18.1, 49.3, 2], [18.6, 48.3, 2], [20.9, 34.4, 2], [35.5, 73.0, 4], [36.5, 67.0, 2], [559.3, 794.5, 6]], "BEB_cross_section_Å²": {"12 eV": 0.188, "15 eV": 0.752, "20 eV": 2.44, "30 eV": 5.24, "50 eV": 7.8, "70 eV": 8.61, "100 eV": 8.68, "200 eV": 7.27, "500 eV": 4.45, "1000 eV": 2.74}, "its_peak": {"eV": 86, "Å²": 8.74}, "BEB_rate_coefficient_for_Maxwellian_electrons_m³_per_s": {"kT = 2 eV": {"value": 1.2e-16, "with_the_methods'_highest_and_lowest_ionisation_energies": [1.2e-16, 1.5e-16]}, "kT = 3 eV": {"value": 1.2e-15, "with_the_methods'_highest_and_lowest_ionisation_energies": [1.2e-15, 1.3e-15]}, "kT = 5 eV": {"value": 8.7e-15, "with_the_methods'_highest_and_lowest_ionisation_energies": [8.7e-15, 9.3e-15]}, "kT = 10 eV": {"value": 5.1e-14, "with_the_methods'_highest_and_lowest_ionisation_energies": [5.1e-14, 5.3e-14]}}, "on_G₀W₀'s_levels": {"G₀W₀_levels_[binding_eV,kinetic_eV,electrons,make-up]": [[10.6, 40.1, 2, "48% O 2p, 25% Sb 5p"], [11.5, 63.4, 2, "99% O 2p"], [11.9, 60.5, 2, "94% O 2p"], [12.3, 57.5, 2, "95% O 2p"], [13.0, 55.5, 2, "85% O 2p"], [13.5, 48.5, 2, "79% O 2p"], [14.4, 55.9, 2, "73% O 2p"], [17.0, 49.7, 4, "72% O 2p"], [19.3, 33.0, 2, "51% O 2p, 38% Sb 5s"], [30.5, 73.7, 4, "76% O 2s"], [31.3, 65.9, 2, "69% O 2s"], [522.8, 793.9, 6, "100% O 1s", "DFT's"]], "BEB_cross_section_Å²": {"12 eV": 0.171, "15 eV": 1.19, "20 eV": 3.25, "30 eV": 6.35, "50 eV": 9.16, "70 eV": 9.97, "100 eV": 9.97, "200 eV": 8.25, "500 eV": 5.01, "1000 eV": 3.08}, "its_peak": {"eV": 83, "Å²": 10.1}, "BEB_rate_coefficient_for_Maxwellian_electrons_m³_per_s": {"kT = 2 eV": 1.6e-16, "kT = 3 eV": 1.6e-15, "kT = 5 eV": 1.1e-14, "kT = 10 eV": 6.4e-14}, "agreement": "Its first level, at 10.62 eV, is 1% above ωB97M-V's vertical ionisation energy. Its peak is 15% above that on Hartree–Fock's levels, and its rate at kT = 3 eV is 35% above theirs."}, "in_ωB97M-V": {"dipole_moment_D": 1.73, "mean_polarisability_Å³": 7.71}, "atoms_in_ωB97X-D3(BJ)_Å": "Sb 0.000 0.000 0.000; O 0.535 -0.671 1.745; H 1.092 -0.059 2.237; O 1.792 0.493 -0.620; H 2.381 -0.245 -0.800; O -0.327 1.855 0.454; H 0.485 2.372 0.395", "run_times": ["ωB97X-D3(BJ) relaxations of a neutral species, with its vibrations, and its single points in four functionals and with spin–orbit coupling, and its ions at that structure, its Hartree–Fock orbitals and its dipole in small fields, in PySCF (7 atoms): 366 s on 4 vCPUs (AMD EPYC).", "ωB97X-D3(BJ) single points of a neutral and its cation, with the neutral's Hartree–Fock orbitals and G0W0 levels, in PySCF (7 atoms): 27 s on 4 vCPUs (AMD EPYC)."]}